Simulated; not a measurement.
{"formula": "Sr2IrCu3Sn4", "space_group": "P-4m2", "property": "optical response and colour of a metal", "method": {"name": "r²SCAN", "program": "dft", "known_error": "In our tests on 21 metals, its reflectance near 633 nm missed the measured one by 4 percentage points in the median, but by 19 to 28 in copper, TiN and AuAl₂, and in an earlier test by 38 in VN."}, "notes": ["The spectrum is that of independent particles, without local fields or spin–orbit coupling. The free electrons' damping isn't calculated, but taken as 0.1 eV. The transitions between bands are smeared by 0.1 eV, and their lifetimes, which would smooth peaks and dips, are left out.", "A reflectance is a flat surface's at normal incidence, and the colour is that of its mirror reflection in daylight. They and ε are means over polarisations. The film is free-standing and has that mean ε, and the sunlight is AM1.5G. The sphere is far smaller than the wavelength, and a value for a range is a mean over photon energy.", "r²SCAN puts the filled d bands of Cu too high, so any transitions from them begin too low, in a true metal by some tenths of an eV.", "The lowest plasmon is taken as the first energy at which ε₁ rises through zero with an ε₂ under 2, or under 5 if that zero is sharp. The strongest peak of energy loss can lie far higher. Over 8 eV ε₁ often grazes zero, so the plasmon can be many eV wide, and another zero could have counted. Its energy hasn't been tested against measurement."], "structure": {"cell": {"a": 4.537, "c": 10.791}, "sites": [["Sr", "2g", 0, 0.5, 0.2431], ["Ir", "1a", 0, 0, 0], ["Cu", "1b", 0.5, 0.5, 0], ["Cu", "2g", 0, 0.5, 0.6339], ["Sn", "1c", 0.5, 0.5, 0.5], ["Sn", "1d", 0, 0, 0.5], ["Sn", "2g", 0, 0.5, 0.8757]], "relaxed_in": "r²SCAN", "starting_structure": "a calculated one from the Alexandria database"}, "values": {"unscreened_plasma_energy_of_free_electrons_eV": 4.85, "least_unscreened_plasma_energy_over_polarisations_eV": 2.13, "polarisation_of_plasmon_and_onset": "across c", "lowest_plasmon_eV": 12.5, "interband_onset_eV": null, "reflectance_percent": {"450 nm": 44, "550 nm": 49, "633 nm": 63, "650 nm": 65}, "permittivity_at_633_nm": {"ε1": -8.0, "ε2": 10}, "interband_ε2": {"0.5 eV": 51, "0.75 eV": 47, "1 eV": 34, "1.25 eV": 34, "1.5 eV": 19, "2 eV": 9.6, "3 eV": 8.4, "5 eV": 7.1}, "plasmonic_quality_−ε1/ε2_at_633_nm": 0.78, "colour_CIELAB": {"L*": 77, "a*": 7, "b*": 9, "C*": 11}, "sunlight_absorbed_by_an_opaque_piece_percent": 37, "daylight_through_a_10_nm_film_percent": 42, "width_of_hyperbolic_range_eV": 0.0, "absorption_of_a_small_sphere_in_water_um2_per_um3": {"400 to 700 nm": 25, "700 to 1350 nm": 4.7}, "mean_interband_ε2_from_800_to_2500_nm": 37}, "ground_state": {"method": "r²SCAN", "program": "dft", "energy_above_hull_meV_per_atom": 58, "magnetic_order": "none"}, "notes_on_the_results": {"notes": ["The free electrons' plasma energy is 4.85 eV (5.7 across c and 2.1 along c). The plasmon is given for light polarised across c, where the crystal conducts best. With the transitions between bands, the lowest plasmon lies at 12.50 eV, where that polarisation's ε₁ rises through zero and ε₂, with the free electrons' part, is 0.70.", "For light polarised across c, the ε₂ of the transitions between bands is already over 1 at 0.3 eV, the lowest energy that is looked at, so no onset is given. A clear window, in which it stays under 1 just above the plasmon, is looked for only where the plasmon lies under 5 eV.", "At 633 nm, by axis, ε is −9.4 + 9.9i across c and −5.2 + 11i along c. Depending on the polarisation, it reflects 67% across c and 56% along c, a contrast of 11 points.", "The absorption of a small sphere of it in water has no strong, clear peak between 0.5 and 5 eV, but rises to 74 μm² per μm³ by 5 eV. The sphere's plasmon needs ε₁ near −3.5 and a small ε₂.", "From 2.29 eV to 4.73 eV, ε₁ is negative for one polarisation and positive for another, and that is the widest of several such stretches. But to count as hyperbolic it has to be larger in size than ε₂ in both, and no such range is 0.05 eV wide. Within that stretch it comes nearest at 2.78 eV, where ε is −3.1 + 8.0i across c and 3.1 + 8.0i along c."]}, "run_times": {"this_property": ["r²SCAN single point with independent-particle optics (10 atoms, 256 k-points, 128-point k-mesh for the optics, 156 bands, k·p interpolation between the k-points): 1.8 min on 4 vCPUs (AMD EPYC)."]}}